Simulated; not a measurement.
{"formula": "CaNiAl", "space_group": "Pnma", "property": "relaxed structure and formation energy", "method": {"name": "r²SCAN", "program": "dft", "known_error": "On alloys and other crystals with few anions or none in our tests, it missed measured formation enthalpies by 0.05 eV per atom and volumes by 1.5% on average. Its competing phases and elements may have used any of our builds. Put on one zero, their energies agreed within 0.13 meV per atom in nine of ten, but about one magnetic run in fifty ended in another state."}, "notes": ["A learned potential took the relaxation's first steps, and DFT finished it. No distortion of lower symmetry was looked for, except any that an order of spins or orbitals brings, so the crystal may be unstable against one.", "The hull is built from a list of measured and predicted phases of these elements, in the same method. Most of those were relaxed by a learned potential and then loosely by DFT, which in a few left the potential's cell as it was.", "In our tests the cohesive energies of 22 transition metals missed by 0.4 eV per atom on average, and a compound carries its elements' errors in proportion.", "The states at the Fermi level are averaged over about 0.1 eV.", "The formation energy is relative to fcc Ca, ferromagnetic fcc Ni and fcc Al."], "structure": {"cell": {"a": 6.966, "b": 4.102, "c": 7.8}, "sites": [["Ca", "4c", 0.0295, 0.25, 0.173], ["Ni", "4c", 0.2893, 0.25, 0.8748], ["Al", "4c", 0.1343, 0.25, 0.5565]], "relaxed_in": "r²SCAN", "before_relaxation": {"source": "a calculated one from the Alexandria database", "space_group": "Pnma", "cell": {"a": 6.969, "b": 4.177, "c": 7.793}, "sites": [["Ca", "4c", 0.0284, 0.25, 0.1744], ["Ni", "4c", 0.2894, 0.25, 0.8772], ["Al", "4c", 0.1378, 0.25, 0.5579]]}}, "values": {"formation_energy_eV_per_atom": -0.342, "energy_above_hull_meV_per_atom": 109, "cohesive_energy_eV_per_atom": 3.78, "band_gap_eV": 0.0, "states_at_fermi_level_per_eV_per_atom": 0.5, "unenhanced_sommerfeld_coefficient_mJ_per_K2_per_mol_of_atoms": 1.17, "density_g_per_cm3": 3.75, "volume_Å3_per_atom": 18.57, "magnetic_order": "none", "dimensions_of_bonding": 3, "is_polar": false, "nearest_neighbours_Å": {"Ni–Al": 2.46, "Ca–Ni": 2.88}, "neighbours": {"Ca": "5 Ni (2 at 2.88, 1 at 2.95 and 2 at 3.05 Å), 6 Al at 3.08 to 3.28 Å and 2 Ca at 3.41 Å", "Ni": "4 Al (1 at 2.46, 2 at 2.55 and 1 at 2.71 Å) and 5 Ca (2 at 2.88, 1 at 2.95 and 2 at 3.05 Å)", "Al": "4 Ni (1 at 2.46, 2 at 2.55 and 1 at 2.71 Å), 2 Al at 2.91 Å and 6 Ca at 3.08 to 3.28 Å [distorted cuboctahedron]"}, "shortest_distances_of_other_pairs_Å": {"Ni–Ni": 3.99}, "lowest_mixture_of_other_formulas": [{"formula": "NiAl", "space_group": "Pm-3m", "share_of_atoms": 0.667, "formation_energy_eV_per_atom": -0.676, "structure_is_from": "the Materials Project"}, {"formula": "Ca", "share_of_atoms": 0.333}], "energy_above_that_mixture_meV_per_atom": 109}, "notes_on_the_results": {"notes": ["Another structure of this formula, one built by analogy with a form of CaPdAl, in space group Pbcm, lies 42 meV per atom below the crystal. That structure has a formation energy of −0.384 eV per atom and 19.1 Å³ per atom, and is listed with 12 atoms in its primitive cell. On its own mesh of k-points, that structure's gap is zero in r²SCAN.", "The relaxed crystal is itself among the listed phases, one built by analogy with a form of CaPtAl.", "No lower state came from starting with parallel or opposed spins."]}, "run_times": {"relaxation_and_ground_state": ["The learned potential PET-OMat, first guess at the structure, which DFT may not use (12 atoms): 12 s on 4 vCPUs (AMD EPYC).", "r²SCAN single point, 8 runs (12 atoms): from 16 s (160 k-points, light settings) to 67 s (160 k-points, spin-polarised, light settings) on 4 vCPUs (Intel Xeon), summing to 5.0 min.", "r²SCAN single point, 4 runs: from 9 s (12 atoms, 420 k-points) to 21 s (24 atoms, 96 k-points, spin-polarised, light settings) on 16 vCPUs, summing to 59 s.", "r²SCAN relaxation, 2 runs (12 atoms): 8 s (168 k-points, 5 steps) and 21 s (420 k-points, 4 steps) on 16 vCPUs.", "r²SCAN single point with band energies (12 atoms, 224 k-points, bands at 198 k-points): 17 s on 16 vCPUs (Intel Xeon).", "Together these used 49 vCPU-minutes."]}}